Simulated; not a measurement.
{"formula": "Sr4N2Cl5", "space_group": "Immm", "property": "relaxed structure and formation energy", "method": {"name": "r²SCAN+rVV10", "program": "dft"}, "notes": ["A learned potential took the relaxation's first steps, and DFT finished it. No distortion of lower symmetry was looked for, except any that an order of spins or orbitals brings, so the crystal may be unstable against one.", "The hull is built from a list of measured and predicted phases of these elements, in the same method. Most of those were relaxed by a learned potential and then loosely by DFT, which in a few left the potential's cell as it was.", "A label such as Sr1 counts that element's sites, in the structure's order.", "The formation energy is relative to fcc Sr (ferromagnetic in r²SCAN+rVV10, unlike the real metal; the moments lower that metal by about 8 meV per Sr atom), N₂ molecules and Cl₂ molecules.", "Our list of phases has no other structure of this formula, so none was compared.", "Its gap is called direct or indirect in the zone of the magnetic cell, which is twice as large as the crystal's primitive cell and folds its bands.", "r²SCAN+rVV10 can choose the wrong magnetic order, or give one to a crystal that really has none."], "caution": "Some of these results are doubtful; see the notes after them.", "structure": {"cell": {"a": 4.119, "b": 7.594, "c": 17.122}, "sites": [["Sr", "4g", 0, 0.2858, 0], ["Sr", "4i", 0, 0, 0.3166], ["N", "4i", 0, 0, 0.4608], ["Cl", "2b", 0, 0.5, 0.5], ["Cl", "8l", 0, 0.2309, 0.1683]], "relaxed_in": "r²SCAN+rVV10", "before_relaxation": {"source": "a calculated one, made by putting other elements into a structure from the Materials Project or the Crystallography Open Database and relaxing it with the learned potential PET-OMat", "space_group": "Immm", "cell": {"a": 4.163, "b": 7.752, "c": 17.336}, "sites": [["Sr", "4g", 0, 0.2834, 0], ["Sr", "4i", 0, 0, 0.319], ["N", "4i", 0, 0, 0.4613], ["Cl", "2b", 0, 0.5, 0.5], ["Cl", "8l", 0, 0.2356, 0.1685]]}}, "values": {"formation_energy_eV_per_atom": -2.234, "energy_above_hull_meV_per_atom": 33, "cohesive_energy_eV_per_atom": 4.41, "band_gap_eV": 0.6, "gap_is_direct": false, "least_direct_gap_eV": 0.71, "density_g_per_cm3": 3.45, "volume_Å3_per_atom": 24.34, "magnetic_order": "antiferromagnetic", "kind_of_order_is_decided_in_this_method": true, "net_moment_μB_per_formula_unit": 0.0, "dimensions_of_bonding": 3, "is_polar": false, "nearest_neighbours_Å": {"N–N": 1.34, "Sr–N": 2.47, "Sr–Cl": 2.91}, "neighbours": {"Sr1": "4 N at 2.71 Å and 4 Cl (2 at 2.91 and 2 at 2.99 Å)", "Sr2": "1 N at 2.47 Å and 6 Cl (4 at 2.91 and 2 at 3.09 Å)", "N": "1 N at 1.34 Å and 5 Sr (1 at 2.47 and 4 at 2.71 Å)", "Cl1": "4 Sr at 2.99 Å", "Cl2": "4 Sr (3 at 2.91 and 1 at 3.09 Å)"}, "shortest_distances_of_other_pairs_Å": {"Sr–Sr": 3.25}, "lowest_mixture_of_other_formulas": [{"formula": "SrCl2", "space_group": "Pnma", "share_of_atoms": 0.614, "formation_energy_eV_per_atom": -2.932, "structure_is_by_analogy": true}, {"formula": "SrN2", "space_group": "I4/mmm", "share_of_atoms": 0.204, "formation_energy_eV_per_atom": -0.73, "structure_is_from": "the Materials Project"}, {"formula": "Sr2NCl", "space_group": "R-3m", "share_of_atoms": 0.182, "formation_energy_eV_per_atom": -1.751, "structure_is_from": "the Materials Project"}], "energy_above_that_mixture_meV_per_atom": 33}, "notes_on_the_results": {"notes": ["Through its 4 N and 4 Cl, Sr1 shares faces with 3 Sr, edges with 7 Sr, and corners with 4 Sr. Through its 1 N and 6 Cl, Sr2 shares edges with 10 Sr, and corners with 2 Sr.", "The SrCl₂ in the mixture lies 9 meV per atom below a measured form, which is in space group Fm-3m (COD 1541509).", "The relaxed crystal is itself among the listed phases, one from Alexandria.", "Where a spin is spread over several atoms, as here, the gap in r²SCAN+rVV10 was typically about half of HSE06's in our tests."], "on_the_method": {"known_error": "On compounds with a large volume per atom in our tests, it missed measured formation enthalpies by 0.06 eV per atom and volumes by 1.7% on average. Its competing phases and elements may have used any of our builds. Put on one zero, their energies agreed within 0.13 meV per atom in nine of ten, but about one magnetic run in fifty ended in another state."}}, "run_times": {"relaxation_and_ground_state": ["r²SCAN+rVV10 single point, 6 runs (11 atoms): from 6 s (48 k-points, spin-polarised, light settings) to 11 s (80 k-points, spin-polarised, light settings) on 4 vCPUs (AMD EPYC), summing to 48 s.", "r²SCAN+rVV10 single point, 7 runs (spin-polarised): from 6 s (22 atoms, 36 k-points, light settings) to 16 s (22 atoms, 32 k-points, light settings) on 16 vCPUs, summing to 73 s.", "r²SCAN+rVV10 relaxation (11 atoms, 135 k-points, spin-polarised, 6 steps): 15 s on 16 vCPUs (Intel Xeon).", "r²SCAN+rVV10 single point with band energies, 2 runs (22 atoms, 96 k-points, spin-polarised): 39 s (bands at 40 k-points) and 1.7 min (bands at 98 k-points) on 16 vCPUs (Intel Xeon).", "Together these used 65 vCPU-minutes."]}}